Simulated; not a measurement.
{"formula": "Sc3ZrSi8", "space_group": "Pmm2", "property": "electric field gradients and quadrupole couplings", "method": {"name": "r²SCAN", "program": "dft", "known_error": "In our tests on 74 crystals, 83 quadrupole couplings of various elements lay typically 10% from the measured ones, and within 25% four times in five, though small ones can be far off."}, "notes": ["The gradients are for atoms at rest. Vzz is the tensor's principal value of largest size. A coupling is the size of eQVzz/h, for the isotope's tabulated quadrupole moment Q (Stone, IAEA, INDC(NDS)-0833, 2021). A site's number counts its element's sites in the structure's order."], "caution": "Some of these results are doubtful; see the notes after them.", "structure": {"cell": {"a": 3.667, "b": 3.721, "c": 14.773}, "sites": [["Sc", "1a", 0, 0, 0], ["Sc", "1b", 0, 0.5, 0.5008], ["Sc", "1c", 0.5, 0, 0.2081], ["Zr", "1d", 0.5, 0.5, 0.7081], ["Si", "1a", 0, 0, 0.3541], ["Si", "1a", 0, 0, 0.653], ["Si", "1b", 0, 0.5, 0.1543], ["Si", "1b", 0, 0.5, 0.8543], ["Si", "1c", 0.5, 0, 0.5502], ["Si", "1c", 0.5, 0, 0.8535], ["Si", "1d", 0.5, 0.5, 0.0547], ["Si", "1d", 0.5, 0.5, 0.3544]], "relaxed_in": "r²SCAN", "starting_structure": "a calculated one, made by putting other elements into a structure from the Materials Project or the Crystallography Open Database and relaxing it with the learned potential PET-OMat"}, "values": {"sites": {"Sc1": {"Vzz_1e21_V_per_m2": -0.45, "asymmetry": 0.42, "Vzz_axis": "along a", "isotope": "45Sc", "quadrupole_coupling_size_MHz": 2.41, "highest_NQR_line_MHz": 0.508}, "Sc2": {"Vzz_1e21_V_per_m2": -0.52, "asymmetry": 0.35, "Vzz_axis": "along a", "isotope": "45Sc", "quadrupole_coupling_size_MHz": 2.75, "highest_NQR_line_MHz": 0.582}, "Sc3": {"Vzz_1e21_V_per_m2": -0.6, "asymmetry": 0.18, "Vzz_axis": "along a", "isotope": "45Sc", "quadrupole_coupling_size_MHz": 3.22, "highest_NQR_line_MHz": 0.687}, "Zr": {"Vzz_1e21_V_per_m2": 1.04, "asymmetry": 0.94, "isotope": "91Zr", "quadrupole_coupling_size_MHz": 4.42, "highest_NQR_line_MHz": 1.18}, "Si1": {"Vzz_1e21_V_per_m2": -3.74, "asymmetry": 0.08}, "Si2": {"Vzz_1e21_V_per_m2": 3.03, "asymmetry": 0.8}, "Si3": {"Vzz_1e21_V_per_m2": 3.2, "asymmetry": 0.65}, "Si4": {"Vzz_1e21_V_per_m2": -4.37, "asymmetry": 0.16}, "Si5": {"Vzz_1e21_V_per_m2": 3.58, "asymmetry": 0.67}, "Si6": {"Vzz_1e21_V_per_m2": -4.18, "asymmetry": 0.03}, "Si7": {"Vzz_1e21_V_per_m2": 3.17, "asymmetry": 0.68}, "Si8": {"Vzz_1e21_V_per_m2": -3.54, "asymmetry": 0.08}}}, "ground_state": {"method": "r²SCAN", "program": "dft", "energy_above_hull_meV_per_atom": 49, "magnetic_order": "none"}, "notes_on_the_results": {"notes": ["At Zr, Si1, Si2, Si3, Si4, Si5, Si6, Si7 and Si8, a coarser mesh of k-points may change the gradient by up to a quarter, or by 0.04 × 10²¹ V/m² where it is small.", "Where the asymmetry is near 1, Vzz's sign and axis say little."]}, "run_times": {"this_property": ["r²SCAN single point with electric field gradients, 2 runs (12 atoms): 8 s (462 k-points) and 15 s (864 k-points) on 16 vCPUs (AMD EPYC)."]}}